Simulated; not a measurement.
{"formula": "NaAlF4", "space_group": "Cmcm", "property": "band gap", "method": {"name": "HSE06, without phonons or spin–orbit coupling, but for the values that name the coupling", "program": "dft"}, "structure": {"cell": {"a": 3.622, "b": 14.913, "c": 5.251}, "sites": [["Na", "4c", 0, 0.3046, 0.25], ["Al", "4c", 0, 0.0852, 0.25], ["F", "4a", 0, 0, 0], ["F", "4c", 0, 0.581, 0.25], ["F", "8f", 0, 0.1701, 0.487]], "relaxed_in": "r²SCAN", "starting_structure": "a measured one from the Crystallography Open Database"}, "values": {"band_gap_eV": 9.19, "gap_type": "direct", "valence_top_at": "Γ", "conduction_bottom_at": "Γ", "least_direct_gap_eV": 9.19, "band_gap_with_spin_orbit_eV": 9.19}, "ground_state": {"method": "r²SCAN", "program": "dft", "energy_above_hull_meV_per_atom": 2, "band_gap_eV": 7.74, "magnetic_order": "none"}, "notes_on_the_results": {"notes": ["Spin–orbit coupling doesn't change the gap in r²SCAN on this structure, and so is taken not to change HSE06's."], "on_the_method": {"known_error": "In our tests on 19 halides to which it gave over 6 eV, HSE06 was 2 eV narrower than the measured gap on average."}}, "run_times": {"this_property": ["HSE06 single point with band energies (12 atoms, 36 k-points, bands at 1 k-point): 9 s on 16 vCPUs (AMD EPYC).", "r²SCAN+SOC single point with band energies (12 atoms, 80 k-points, with a search for the band edges over many further k-points): 8 s on 16 vCPUs (AMD EPYC).", "Together these used 4.5 vCPU-minutes.", "Of these, the runs added for a study of the band edges with spin–orbit coupling (methods run: r²SCAN+SOC) used 2.1 vCPU-minutes.", "A calculation may also rest on runs that weren't added for it."]}}